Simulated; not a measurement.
{"formula": "Rb3Cr2PuSe6", "space_group": "C2/m", "property": "relaxed structure and formation energy", "method": {"name": "r²SCAN+rVV10", "program": "dft", "known_error": "On compounds of Pa to Cm in our tests, with or without rVV10, it missed over 50 measured formation enthalpies by 0.07 to 0.08 eV per atom and 147 volumes by 2.2% on average."}, "notes": ["A learned potential took the relaxation's first steps, and DFT finished it. No distortion of lower symmetry was looked for, except any that an order of spins or orbitals brings, so the crystal may be unstable against one.", "The values with spin–orbit coupling rest on a further run, with no atom moved and the spins started along c. All the others leave it out. With Pa to Cm we haven't tested the coupling's effect on the formation energy against measurement, and it can differ much between functionals and between programs.", "The hull is built from a list of measured and predicted phases of these elements, in the same method. Most of those were relaxed by a learned potential and then loosely by DFT, which in a few left the potential's cell as it was.", "In our tests the cohesive energies of 22 transition metals missed by 0.4 eV per atom on average, and a compound carries its elements' errors in proportion.", "In our tests the cohesive energies of Th to Cm missed by up to 1 eV per atom.", "The density takes Pu's mass number as 244.", "A label such as Rb1 counts that element's sites, in the structure's order.", "Our list of phases has no other structure of this formula, so none was compared.", "A partly filled 5f shell has several states in r²SCAN, and a calculation can end in one that is up to 0.1 eV per atom above the lowest, with another gap and another ranking of the magnetic orders.", "The moments on plutonium are the spins alone, without the orbital moment, which opposes the spin and is usually as large or larger. The real moments on plutonium, and their order, may be quite different, or they may vanish. With five 5f electrons plutonium's real moment is about 1 μB at most, and with six it is zero, so a larger spin here doesn't mean a larger real moment.", "Plutonium has no stable isotope, so this crystal is radioactive.", "Its two gaps alone don't show whether spin–orbit coupling has inverted the bands.", "With spin–orbit coupling a gap in r²SCAN+rVV10 is usually too narrow, unless the bands are inverted, so it needn't be nearer the real one than the gap without.", "r²SCAN+rVV10 can choose the wrong magnetic order, or give one to a crystal that really has none."], "caution": "Some of these results are doubtful; see the notes after them.", "values": {"formation_energy_eV_per_atom": -1.298, "energy_above_hull_meV_per_atom": 45, "cohesive_energy_eV_per_atom": 3.79, "band_gap_eV": 0.49, "gap_is_direct": false, "least_direct_gap_eV": 0.59, "density_g_per_cm3": 5.59, "volume_Å3_per_atom": 26.69, "magnetic_order": "ferromagnetic", "kind_of_order_is_decided_in_this_method": false, "net_moment_μB_per_formula_unit": 11.0, "formation_energy_with_spin_orbit_eV_per_atom": -1.292, "band_gap_with_spin_orbit_eV": 0.3, "dimensions_of_bonding": 3, "is_polar": false, "nearest_neighbours_Å": {"Cr–Se": 2.61, "Pu–Se": 2.87, "Rb–Se": 3.26}, "neighbours": {"Rb1": "6 Se (2 at 3.26 and 4 at 3.43 Å)", "Rb2": "6 Se (2 at 3.29, 2 at 3.42 and 2 at 3.45 Å)", "Cr": "6 Se (2 at 2.61 and 4 at 2.63 Å) [CrSe₆ octahedron, angles 81 to 95°]", "Pu": "6 Se (2 at 2.87 and 4 at 2.89 Å) [PuSe₆ octahedron, angles 82 to 98°]", "Se1": "2 Cr at 2.61 Å, 1 Pu at 2.87 Å and 3 Rb (1 at 3.26 and 2 at 3.42 Å)", "Se2": "2 Cr at 2.63 Å, 1 Pu at 2.89 Å and 3 Rb (1 at 3.29, 1 at 3.43 and 1 at 3.45 Å)"}, "shortest_distances_of_other_pairs_Å": {"Rb–Rb": 3.7, "Cr–Pu": 3.92, "Cr–Cr": 3.96}, "lowest_mixture_of_other_formulas": [{"formula": "RbCrSe2", "space_group": "R-3m", "share_of_atoms": 0.667, "formation_energy_eV_per_atom": -1.104, "structure_is_by_analogy": true}, {"formula": "RbPuSe2", "space_group": "R-3m", "share_of_atoms": 0.333, "formation_energy_eV_per_atom": -1.82, "structure_is_by_analogy": true}], "energy_above_that_mixture_meV_per_atom": 45}, "structure": {"cell": {"a": 6.923, "b": 11.808, "c": 8.15, "beta": 105.92}, "sites": [["Rb", "2a", 0, 0, 0], ["Rb", "4g", 0, 0.3434, 0], ["Cr", "4h", 0, 0.1678, 0.5], ["Pu", "2d", 0, 0.5, 0.5], ["Se", "4i", 0.1959, 0, 0.6784], ["Se", "8j", 0.2453, 0.3184, 0.6862]], "relaxed_in": "r²SCAN+rVV10", "before_relaxation": {"source": "a calculated one from the Alexandria database", "space_group": "C2/m", "cell": {"a": 6.928, "b": 11.987, "c": 8.254, "beta": 106.35}, "sites": [["Rb", "2a", 0, 0, 0], ["Rb", "4g", 0, 0.3396, 0], ["Cr", "4h", 0, 0.167, 0.5], ["Pu", "2d", 0, 0.5, 0.5], ["Se", "4i", 0.1995, 0, 0.6791], ["Se", "8j", 0.2408, 0.3198, 0.6812]]}}, "notes_on_the_results": {"notes": ["Through its 6 Se, Cr shares edges with 3 Cr and 3 Pu. Through its 6 Se, Pu shares edges with 6 Cr. That count leaves out Rb.", "The formation energy is relative to bcc Rb, antiferromagnetic bcc Cr, distorted δ-Pu (not its usual form, antiferromagnetic in r²SCAN+rVV10, unlike the real metal) and trigonal Se.", "The magnetic order is undecided, since the lowest states are too close to rank with confidence.", "The gap depends on the order: in r²SCAN+rVV10 and on the same k-points, another state, with opposed spins and no net moment, has a gap that is 0.13 eV wider.", "The band gap is indirect, from Γ to a point near k = (0.53, 0, −0.55). Both edges of the gap belong to the majority spin. The least direct gap within one spin lies at a point near k = (0.53, 0, −0.55). r²SCAN puts the filled 5f levels of plutonium too high and the empty ones too low, so the real gap may be much wider than r²SCAN's. Here k is in the reciprocal axes of the conventional cell."]}, "run_times": {"relaxation_and_ground_state": ["The learned potential PET-OMat, first guess at the structure, which DFT may not use (12 atoms): 11 s on 4 vCPUs (AMD EPYC).", "r²SCAN+rVV10 single point, 6 runs (12 atoms, spin-polarised): from 89 s (45 k-points, light settings) to 6.3 min (30 k-points) on 4 vCPUs (Intel Xeon), summing to 15 min.", "r²SCAN+rVV10 single point, 19 runs (spin-polarised): from 22 s (12 atoms, 48 k-points, light settings) to 8.9 min (24 atoms, 24 k-points, light settings) on 16 vCPUs (Intel Xeon), summing to 42 min.", "r²SCAN+rVV10 single point (48 atoms, 12 k-points, spin-polarised, light settings): 14 min on 32 vCPUs (Intel Xeon).", "r²SCAN+rVV10 relaxation (12 atoms, 63 k-points, spin-polarised, 6 steps): 3.5 min on 16 vCPUs (Intel Xeon).", "r²SCAN+rVV10 single point with band energies, 3 runs (12 atoms, spin-polarised): from 57 s (128 k-points, bands at 16 k-points) to 2.5 min (128 k-points, bands at 135 k-points) on 16 vCPUs, summing to 4.6 min.", "r²SCAN+rVV10+SOC single point with band energies, 2 runs (12 atoms, 45 k-points): 8.5 min (bands at 18 k-points) and 17 min (with a search for the band edges over many further k-points) on 16 vCPUs (Intel Xeon).", "Together these used 28 vCPU-hours."]}}